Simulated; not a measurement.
{"formula": "C44H30N4", "space_group": "P-1", "property": "orbital make-up of the electronic states", "method": {"name": "r²SCAN+rVV10, with Löwdin's projections of the states", "program": "our DFT code", "known_error": "In our tests on 61 crystals, our DFT code and VASP agreed within 0.05 eV on a centre and 1 point on a share nine times in ten, but another choice of orbitals often changes a share by 10 to 60% of itself, and typically moves a centre by 0.1 eV, or by 0.3 for an early metal's d and 0.7 for a metal's p."}, "notes": ["Our DFT code projects the states on free atoms' orbitals, made orthogonal by Löwdin's method, and our own script averages over energy, so counts and shares are approximate.", "A shell's centre is the mean energy of the middle 80% of its filled states, over all its element's atoms, and its marks are the means around their 10% and 90% points. Its count includes its share of the bonds, so a formally empty shell has one too.", "Energies are from the valence-band top, and states are counted down to −12 eV. A shell may have gaps between its marks, so its centre is a mean and needn't be a level. Weight in a distant band can pull a mark far out, and the centre too.", "The shares of the highest filled and the lowest empty state are means over any states that are degenerate with them. Those within 0.3 eV can differ, since a flatter band nearby can outweigh that state.", "The rest of the states lies in shells that aren't named, such as most elements' outer s, or in no orbital, as between the atoms."], "caution": "Some of these results are doubtful; see the notes after them.", "structure": {"cell": {"a": 6.344, "b": 10.25, "c": 11.969, "alpha": 93.02, "beta": 100.18, "gamma": 101.14}, "sites": [["C", "2i", 0.0238, 0.3078, 0.0559], ["C", "2i", 0.0188, 0.2885, 0.7096], ["C", "2i", 0.0328, 0.8361, 0.5813], ["C", "2i", 0.0481, 0.7621, 0.0509], ["C", "2i", 0.0619, 0.8092, 0.4691], ["C", "2i", 0.1001, 0.2841, 0.6128], ["C", "2i", 0.1079, 0.6171, 0.8998], ["C", "2i", 0.1521, 0.2502, 0.3805], ["C", "2i", 0.1719, 0.3891, 0.3885], ["C", "2i", 0.1621, 0.951, 0.7803], ["C", "2i", 0.1721, 0.9324, 0.6625], ["C", "2i", 0.1909, 0.8043, 0.3132], ["C", "2i", 0.2507, 0.7553, 0.1169], ["C", "2i", 0.311, 0.6114, 0.9634], ["C", "2i", 0.3071, 0.1958, 0.3346], ["C", "2i", 0.3435, 0.4713, 0.3526], ["C", "2i", 0.3271, 0.8268, 0.2322], ["C", "2i", 0.3422, 0.0438, 0.8325], ["C", "2i", 0.381, 0.6789, 0.0714], ["C", "2i", 0.4774, 0.2779, 0.2975], ["C", "2i", 0.4963, 0.4156, 0.3067], ["C", "2i", 0.468, 0.0861, 0.7484], ["H", "2i", 0.0522, 0.1768, 0.9155], ["H", "2i", 0.0499, 0.4324, 0.4218], ["H", "2i", 0.0509, 0.564, 0.8158], ["H", "2i", 0.0377, 0.8959, 0.8201], ["H", "2i", 0.0916, 0.3482, 0.7888], ["H", "2i", 0.182, 0.3029, 0.1057], ["H", "2i", 0.2552, 0.3366, 0.5975], ["H", "2i", 0.2933, 0.0886, 0.3298], ["H", "2i", 0.3554, 0.5786, 0.3597], ["H", "2i", 0.4158, 0.5542, 0.9292], ["H", "2i", 0.389, 0.0775, 0.9219], ["H", "2i", 0.414, 0.0222, 0.5726], ["H", "2i", 0.3696, 0.5209, 0.7217], ["H", "2i", 0.4044, 0.7654, 0.739], ["H", "2i", 0.5381, 0.6727, 0.1219], ["N", "2i", 0.2363, 0.8629, 0.4223], ["N", "2i", 0.3577, 0.0176, 0.6468]], "relaxed_in": "r²SCAN+rVV10", "starting_structure": "a measured one from the Crystallography Open Database"}, "values": {"filled_shells": {"C 2p": {"electrons_per_atom": 2.8, "centre_eV": -5.19, "lower_mark_eV": -9.8, "upper_mark_eV": -1.5}, "H 1s": {"electrons_per_atom": 0.7, "centre_eV": -6.62, "lower_mark_eV": -10.5, "upper_mark_eV": -3.7}, "N 2p": {"electrons_per_atom": 3.6, "centre_eV": -4.98, "lower_mark_eV": -10.2, "upper_mark_eV": -1.3}}, "shares_within_0.3_eV_of_the_valence_band_top_percent": {"C 2p": 73, "N 2p": 25, "the rest": 2}, "shares_within_0.3_eV_of_the_conduction_band_bottom_percent": {"C 2p": 86, "N 2p": 11, "the rest": 3}, "shares_of_the_highest_filled_state_percent": {"C 2p": 71, "N 2p": 27, "the rest": 2}, "shares_of_the_lowest_empty_state_percent": {"C 2p": 84, "N 2p": 13, "the rest": 3}}, "ground_state": {"method": "r²SCAN+rVV10", "program": "our DFT code", "energy_above_hull_meV_per_atom": 196, "magnetic_order": "none"}, "notes_on_the_results": {"notes": ["What a shell has below the lowest energy that is counted, as in the 2s bands of N, O and F, is left out, so its count can be short. That limit may run through a band here, so the marks and centres of H 1s and N 2p may depend on it.", "The remaining notes are on the crystal's structure and ground state.", "Its volume ends 6% smaller than in the measured structure from which it began. The calculation leaves out thermal and zero-point expansion.", "In our tests on crystals of molecules, so narrow a gap in r²SCAN+rVV10 was typically 25 to 40% narrower than HSE06's, which may itself be too narrow."]}, "run_times": {"this_property": ["Our DFT code, r²SCAN+rVV10 single point with density of states (78 atoms, 36 k-points, 270-point k-mesh for the density of states): 2.9 min on 16 vCPUs (AMD EPYC)."]}}